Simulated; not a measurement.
{"formula": "Sc2Pt9Ga", "space_group": "P4/mmm", "property": "Bader charges", "method": {"name": "r²SCAN, with Bader's analysis of the density", "program": "our DFT code", "known_error": "In our tests on over 100 crystals, our DFT code's and VASP's mean charges of an element differed by 0.01 e in the median, and by about 0.3 e at most, in perchlorates, where our DFT code's match a calculation with all the electrons."}, "notes": ["Sites are numbered by element in the order of the structure's list, and are given only where an element's atoms differ by 0.05 e or more.", "A Bader charge is not an oxidation state: in a salt it's usually smaller, and in an alloy it also counts how the atoms share the space.", "Our own script averages the atoms' charges, and gives any maximum of the density on a bond between two like atoms of a non-metal or metalloid to those atoms.", "Electrons between the atoms, as in an electride, count as an atom's unless the density has a maximum there.", "The values leave out spin–orbit coupling."], "values": {"mean_charges_e": {"Sc": 1.72, "Pt": -0.49, "Ga": 0.97}, "charges_of_unlike_sites_e": {"Pt1": -0.34, "Pt2": -0.57, "Pt3": -0.56, "Pt4": -0.45}, "mean_basin_volumes_Å3": {"Sc": 9.0, "Pt": 17.5, "Ga": 10.5}}, "structure": {"cell": {"a": 3.96, "c": 11.839}, "sites": [["Sc", "2g", 0, 0, 0.3308], ["Pt", "1c", 0.5, 0.5, 0], ["Pt", "2e", 0, 0.5, 0.5], ["Pt", "2h", 0.5, 0.5, 0.3305], ["Pt", "4i", 0, 0.5, 0.1624], ["Ga", "1a", 0, 0, 0]], "relaxed_in": "r²SCAN", "starting_structure": "a calculated one from the Alexandria database"}, "ground_state": {"method": "r²SCAN", "program": "our DFT code", "energy_above_hull_meV_per_atom": 2, "magnetic_order": "none"}, "run_times": {"this_property": ["Our DFT code, r²SCAN single point with Bader charges (12 atoms, 486 k-points): 38 s on 4 vCPUs (AMD EPYC)."]}}